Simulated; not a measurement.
{"formula": "Mn2TiTe4", "space_group": "C2/m", "property": "orbital make-up of the electronic states", "method": {"name": "r²SCAN, with Löwdin's projections of the states", "program": "our DFT code", "known_error": "In our tests on 61 crystals, our DFT code and VASP agreed within 0.05 eV on a centre and 1 point on a share nine times in ten, but another choice of orbitals often changes a share by 10 to 60% of itself, and typically moves a centre by 0.1 eV, or by 0.3 for an early metal's d and 0.7 for a metal's p."}, "notes": ["Our DFT code projects the states on free atoms' orbitals, made orthogonal by Löwdin's method, and our own script averages over energy, so counts and shares are approximate.", "A shell's centre is the mean energy of the middle 80% of its filled states, over all its element's atoms, and its marks are the means around their 10% and 90% points. Its count includes its share of the bonds, so a formally empty shell has one too.", "Energies are from the Fermi level, and states are counted down to −12 eV, or −17 for Ti 3d, Te 5s and Te 5p. A shell may have gaps between its marks, so its centre is a mean and needn't be a level. Weight in a distant band can pull a mark far out, and the centre too.", "Densities of states are of both spins, and are converged to about 5%, except beside narrow peaks and in dips. Those at the Fermi level are averaged over about 0.1 eV, so beside a steep edge they take in its tail.", "The rest of the states lies in shells that aren't named, such as most elements' outer s, or in no orbital, as between the atoms. Most metals' empty p shells aren't projected on, so their neighbours' counts and shares take in part of that weight.", "These states are calculated without spin–orbit coupling, which would split Te 5p.", "The remaining notes are on the crystal's structure and ground state.", "r²SCAN can give a metal moments that are too large, or that the real one lacks, and can choose the wrong order."], "structure": {"cell": {"a": 14.407, "b": 4.012, "c": 7.149, "beta": 118.03}, "sites": [["Mn", "4i", 0.2626, 0, 0.2896], ["Ti", "2a", 0, 0, 0], ["Te", "4i", 0.1123, 0, 0.4414], ["Te", "4i", 0.3671, 0, 0.0268]], "relaxed_in": "r²SCAN", "starting_structure": "a calculated one from the Alexandria database"}, "values": {"filled_shells": {"Mn 3d": {"electrons_per_atom": 5.4, "centre_eV": -3.83, "lower_mark_eV": -4.8, "upper_mark_eV": -2.1}, "Ti 3d": {"electrons_per_atom": 2.8, "centre_eV": -2.2, "lower_mark_eV": -5.5, "upper_mark_eV": -0.4}, "Te 5s": {"electrons_per_atom": 1.8, "centre_eV": -11.57, "lower_mark_eV": -12.3, "upper_mark_eV": -9.3}, "Te 5p": {"electrons_per_atom": 4.7, "centre_eV": -3.19, "lower_mark_eV": -5.2, "upper_mark_eV": -1.2}}, "states_at_the_fermi_level_per_eV_per_atom": 0.35, "mean_states_per_eV_per_atom_in_ranges_from_the_fermi_level": {"−1.5 to 0 eV": 0.39, "−0.3 to 0 eV": 0.3, "0 to 0.3 eV": 0.49, "0 to 1.5 eV": 0.79}, "shares_at_the_fermi_level_percent": {"Te 5p": 48, "Ti 3d": 39, "Mn 3d": 8, "Te 5s": 1, "the rest": 4}, "states_at_the_fermi_level_per_eV_per_atom_of_its_element": {"Mn 3d": 0.093, "Ti 3d": 0.94, "Te 5s": 0.006, "Te 5p": 0.29}}, "ground_state": {"method": "r²SCAN", "program": "our DFT code", "energy_above_hull_meV_per_atom": 68, "magnetic_order": "ferromagnetic"}, "notes_on_the_results": {"notes": ["Within 1.5 eV of the Fermi level the density of states, per eV and atom and averaged over about 0.1 eV, is highest (1.30) at the upper end of that range. Within 1.5 eV of the Fermi level it is lowest (0.30) at −0.15 eV."]}, "run_times": {"this_property": ["Our DFT code, r²SCAN single point with density of states (7 atoms, 486 k-points, 3,179-point k-mesh for the density of states, spin-polarised): 2.0 min on 16 vCPUs (AMD EPYC)."]}}